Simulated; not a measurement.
{"formula": "V3Ir2Pt", "space_group": "Imma", "property": "orbital make-up of the electronic states", "method": {"name": "r²SCAN, with Löwdin's projections of the states", "program": "our DFT code", "known_error": "In our tests on 61 crystals, our DFT code and VASP agreed within 0.05 eV on a centre and 1 point on a share nine times in ten, but another choice of orbitals often changes a share by 10 to 60% of itself, and typically moves a centre by 0.1 eV, or by 0.3 for an early metal's d and 0.7 for a metal's p."}, "notes": ["Our DFT code projects the states on free atoms' orbitals, made orthogonal by Löwdin's method, and our own script averages over energy, so counts and shares are approximate.", "A shell's centre is the mean energy of the middle 80% of its filled states, over all its element's atoms, and its marks are the means around their 10% and 90% points. Its count includes its share of the bonds, so a formally empty shell has one too.", "Energies are from the Fermi level, and states are counted down to −12 eV, or −17 for V 3d. A shell may have gaps between its marks, so its centre is a mean and needn't be a level. Weight in a distant band can pull a mark far out, and the centre too.", "Densities of states are of both spins, and are converged to about 5%, except beside narrow peaks and in dips. Those at the Fermi level are averaged over about 0.1 eV, so beside a steep edge they take in its tail.", "The rest of the states lies in shells that aren't named, such as most elements' outer s, or in no orbital, as between the atoms. Most metals' empty p shells aren't projected on, so their neighbours' counts and shares take in part of that weight.", "These states are calculated without spin–orbit coupling, which would split Ir 5d and Pt 5d.", "The remaining notes are on the crystal's structure and ground state.", "r²SCAN can give a metal moments that are too large, or that the real one lacks, and can choose the wrong order."], "structure": {"cell": {"a": 3.866, "b": 7.42, "c": 11.578}, "sites": [["V", "4a", 0, 0, 0], ["V", "8h", 0, 0.0081, 0.3355], ["Ir", "4e", 0, 0.25, 0.1652], ["Ir", "4e", 0, 0.25, 0.5029], ["Pt", "4e", 0, 0.25, 0.832]], "relaxed_in": "r²SCAN", "starting_structure": "a calculated one from the Alexandria database"}, "values": {"filled_shells": {"V 3d": {"electrons_per_atom": 3.9, "centre_eV": -2.07, "lower_mark_eV": -5.2, "upper_mark_eV": -0.3}, "Ir 5d": {"electrons_per_atom": 7.9, "centre_eV": -3.55, "lower_mark_eV": -5.6, "upper_mark_eV": -1.3}, "Pt 5d": {"electrons_per_atom": 8.8, "centre_eV": -4.3, "lower_mark_eV": -6.1, "upper_mark_eV": -1.9}}, "states_at_the_fermi_level_per_eV_per_atom": 0.74, "mean_states_per_eV_per_atom_in_ranges_from_the_fermi_level": {"−1.5 to 0 eV": 1.02, "−0.3 to 0 eV": 0.85, "0 to 0.3 eV": 0.64, "0 to 1.5 eV": 1.01}, "shares_at_the_fermi_level_percent": {"V 3d": 72, "Ir 5d": 13, "Pt 5d": 5, "the rest": 10}, "states_at_the_fermi_level_per_eV_per_atom_of_its_element": {"V 3d": 1.06, "Ir 5d": 0.3, "Pt 5d": 0.2}}, "ground_state": {"method": "r²SCAN", "program": "our DFT code", "energy_above_hull_meV_per_atom": 32, "magnetic_order": "ferrimagnetic", "kind_of_order_is_decided_in_this_method": false}, "notes_on_the_results": {"notes": ["Within 1.5 eV of the Fermi level the density of states, per eV and atom and averaged over about 0.1 eV, is highest (1.48) at the upper end of that range. Within 1.5 eV of the Fermi level it is lowest (0.61) at +0.25 eV."]}, "run_times": {"this_property": ["Our DFT code, r²SCAN single point with density of states (12 atoms, 10×10×10 k-mesh, 19×19×19 k-mesh for the density of states, spin-polarised): 11 min on 16 vCPUs (AMD EPYC)."]}}